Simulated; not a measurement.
{"formula": "NaC2O3N2H3", "space_group": "P2_1/m", "property": "elastic stiffness", "method": {"name": "r²SCAN, from the stresses under strains of about 1% with the atoms relaxed, at 0 K", "program": "dft", "known_error": "In our tests of r²SCAN on semiconductors and insulators without moments, the bulk modulus was typically 6% from the measured one (167 crystals), and the shear modulus 4%, mostly too high (57)."}, "notes": ["The constants are the independent ones, in Voigt's notation, with x along a and y in the plane of a and b.", "The first three moduli are a polycrystal's, as Hill's means of Reuss's and Voigt's bounds, and they give the sound speeds and the Debye temperature. The hydrostatic bulk modulus is a single crystal's, in the limit of zero pressure. The minimum conductivity is Cahill's estimate of what vibrations alone would carry in the same solid fully disordered, at high temperature, and isn't the crystal's.", "Cahill's estimate counts every atom, as if the stiff vibrations within a molecule carried heat like the rest, so it may be far too high.", "An elastically stable crystal can still have unstable vibrations.", "The remaining notes are on the crystal's structure and ground state.", "The gap in r²SCAN is typically 20 to 30% too narrow, by our tests."], "caution": "Some of these results are doubtful; see the notes after them.", "structure": {"cell": {"a": 4.983, "b": 6.316, "c": 7.29, "beta": 107.07}, "sites": [["Na", "2a", 0, 0, 0], ["C", "2e", 0.2262, 0.25, 0.44], ["C", "2e", 0.4515, 0.25, 0.6116], ["O", "2e", 0.1673, 0.25, 0.809], ["O", "2e", 0.5348, 0.25, 0.2719], ["O", "2e", 0.6276, 0.25, 0.935], ["N", "2e", 0.2541, 0.25, 0.2685], ["N", "2e", 0.4093, 0.25, 0.7826], ["H", "2e", 0.011, 0.25, 0.4447], ["H", "2e", 0.5339, 0.25, 0.1355], ["H", "2e", 0.6684, 0.25, 0.6138]], "relaxed_in": "r²SCAN", "starting_structure": "a measured one from the Crystallography Open Database"}, "values": {"bulk_modulus_GPa": 32.3, "shear_modulus_GPa": 15.8, "young_modulus_GPa": 40.7, "poisson_ratio": 0.29, "elastically_stable": true, "elastic_constants_GPa": {"C11": 58.6, "C12": 9.5, "C13": 36.1, "C22": 31.6, "C23": 12.4, "C33": 155, "C44": 6.0, "C55": 26.9, "C66": 7.4, "C15": -4.6, "C25": 0.3, "C35": -30.9, "C46": 0.8}, "density_g_per_cm3": 1.91, "hydrostatic_bulk_modulus_GPa": 24.3, "bulk_modulus_bounds_GPa": [24.3, 40.2], "shear_modulus_bounds_GPa": [11.0, 20.6], "universal_anisotropy_index": 5.0, "bulk_over_shear_modulus": 2.04, "young_moduli_along_x_y_z_GPa": [48.6, 29.5, 102], "linear_compressibilities_along_x_y_z_per_TPa": [11.5, 27.2, 2.5], "longitudinal_sound_speed_km_per_s": 5.28, "transverse_sound_speed_km_per_s": 2.88, "mean_sound_speed_km_per_s": 3.21, "debye_temperature_K": 444, "minimum_lattice_thermal_conductivity_W_per_m_K": 1.3}, "ground_state": {"method": "r²SCAN", "program": "dft", "energy_above_hull_meV_per_atom": 579, "magnetic_order": "none"}, "notes_on_the_results": {"notes": ["The crystal is so anisotropic that its polycrystal's moduli are only a rough guide."]}, "run_times": {"this_property": ["r²SCAN relaxation in a fixed cell for the elastic constants, 9 runs (22 atoms, 90 k-points): from 6 s (1 step) to 21 s (9 steps) on 16 vCPUs (AMD EPYC), summing to 2.4 min."]}}